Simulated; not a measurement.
{"formula": "YIrPtGe2", "space_group": "P4/nmm", "property": "orbital make-up of the electronic states", "method": {"name": "r²SCAN, with Löwdin's projections of the states", "program": "our DFT code", "known_error": "In our tests on 61 crystals, our DFT code and VASP agreed within 0.05 eV on a centre and 1 point on a share nine times in ten, but another choice of orbitals often changes a share by 10 to 60% of itself, and typically moves a centre by 0.1 eV, or by 0.3 for an early metal's d and 0.7 for a metal's p."}, "notes": ["Our DFT code projects the states on free atoms' orbitals, made orthogonal by Löwdin's method, and our own script averages over energy, so counts and shares are approximate.", "A shell's centre is the mean energy of the middle 80% of its filled states, over all its element's atoms, and its marks are the means around their 10% and 90% points. Its count includes its share of the bonds, so a formally empty shell has one too.", "Energies are from the Fermi level, and states are counted down to −12 eV, or −17 for Y 4d, Ge 4s and Ge 4p. A shell may have gaps between its marks, so its centre is a mean and needn't be a level. Weight in a distant band can pull a mark far out, and the centre too.", "Densities of states are of both spins, and are converged to about 5%, except beside narrow peaks and in dips. Those at the Fermi level are averaged over about 0.1 eV, so beside a steep edge they take in its tail.", "The rest of the states lies in shells that aren't named, such as most elements' outer s, or in no orbital, as between the atoms. Most metals' empty p shells aren't projected on, so their neighbours' counts and shares take in part of that weight.", "The d shell of Y is wide enough to take in part of the neighbours' states, so its weight in the filled states and at the Fermi level can be too high.", "These states are calculated without spin–orbit coupling, which would split Ir 5d and Pt 5d."], "values": {"filled_shells": {"Y 4d": {"electrons_per_atom": 2.0, "centre_eV": -2.94, "lower_mark_eV": -8.2, "upper_mark_eV": -0.4}, "Ir 5d": {"electrons_per_atom": 8.1, "centre_eV": -3.3, "lower_mark_eV": -5.8, "upper_mark_eV": -1.4}, "Pt 5d": {"electrons_per_atom": 9.0, "centre_eV": -4.29, "lower_mark_eV": -6.2, "upper_mark_eV": -2.2}, "Ge 4s": {"electrons_per_atom": 1.4, "centre_eV": -9.63, "lower_mark_eV": -11.7, "upper_mark_eV": -3.1}, "Ge 4p": {"electrons_per_atom": 2.9, "centre_eV": -4.33, "lower_mark_eV": -7.3, "upper_mark_eV": -1.0}}, "states_at_the_fermi_level_per_eV_per_atom": 0.36, "mean_states_per_eV_per_atom_in_ranges_from_the_fermi_level": {"−1.5 to 0 eV": 0.45, "−0.3 to 0 eV": 0.32, "0 to 0.3 eV": 0.38, "0 to 1.5 eV": 0.41}, "shares_at_the_fermi_level_percent": {"Y 4d": 32, "Ge 4p": 26, "Ir 5d": 15, "Pt 5d": 12, "Ge 4s": 7, "the rest": 7}, "states_at_the_fermi_level_per_eV_per_atom_of_its_element": {"Y 4d": 0.58, "Ir 5d": 0.28, "Pt 5d": 0.21, "Ge 4s": 0.065, "Ge 4p": 0.24}}, "structure": {"origin_choice": 2, "cell": {"a": 4.161, "c": 10.406}, "sites": [["Y", "2c", 0.25, 0.25, 0.2444], ["Ir", "2a", 0.75, 0.25, 0], ["Pt", "2c", 0.25, 0.25, 0.638], ["Ge", "2b", 0.75, 0.25, 0.5], ["Ge", "2c", 0.25, 0.25, 0.8714]], "relaxed_in": "r²SCAN", "starting_structure": "a calculated one from the Open Quantum Materials Database"}, "ground_state": {"method": "r²SCAN", "program": "our DFT code", "energy_above_hull_meV_per_atom": 0, "magnetic_order": "none"}, "notes_on_the_results": {"notes": ["Within 1.5 eV of the Fermi level the density of states, per eV and atom and averaged over about 0.1 eV, is highest (0.60) at +1.25 eV. Within 1.5 eV of the Fermi level it is lowest (0.29) at +1.05 eV."]}, "run_times": {"this_property": ["Our DFT code, r²SCAN single point with density of states (10 atoms, 324 k-points, 1,792-point k-mesh for the density of states): 17 s on 16 vCPUs (AMD EPYC)."]}}